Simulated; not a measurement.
{"formula": "Mg3NpO6", "space_group": "R-3", "property": "magnetic ground state among collinear orders", "method": {"name": "r²SCAN", "program": "dft", "known_error": "On compounds of Ce, Yb and the actinides in our tests, it told rightly whether a magnet has a net moment or is an antiferromagnet in 29 of 41, and gave moments to 30 of 43 that have no magnetic order."}, "notes": ["The moments are spins alone, and a site's is that within a sphere whose radius is about 0.4 of its atom's shortest bond.", "A label such as Np1 counts that element's sites, in the structure's order.", "The values with spin–orbit coupling rest on a further run, with no atom moved and the spins started along c. All the others leave it out. A small change in an actinide's spin doesn't show that the coupling matters little.", "A partly filled 5f shell has several states in r²SCAN, and a calculation can end in one that is up to 0.1 eV per atom above the lowest, with another gap and another ranking of the magnetic orders.", "The moments on neptunium are the spins alone, without the orbital moment, which opposes the spin and is usually as large or larger. The real moments on neptunium, and their order, may be quite different, or they may vanish.", "r²SCAN puts the filled 5f levels of neptunium too high and the empty ones too low, so the real gap may be much wider than r²SCAN's, as it was by 1.5 to 2 eV in our tests of three dioxides.", "With spin–orbit coupling a gap in r²SCAN is usually too narrow, so it needn't be nearer the real one than the gap without."], "caution": "Some of these results are doubtful; see the notes after them.", "structure": {"cell": {"a": 8.842, "c": 10.541}, "sites": [["Mg", "18f", 0.04, 0.2665, 0.2112], ["Np", "3a", 0, 0, 0], ["Np", "3b", 0, 0, 0.5], ["O", "18f", 0.0222, 0.1892, 0.8762], ["O", "18f", 0.0249, 0.2098, 0.3983]], "relaxed_in": "r²SCAN", "starting_structure": "a calculated one from the Alexandria database"}, "values": {"magnetic_order": "ferrimagnetic", "kind_of_order_is_decided_in_this_method": false, "net_moment_μB_per_formula_unit": 0.0, "site_moments_μB": {"Np1": 1.01, "Np2": -1.01, "O1": -0.04, "O2": 0.04}, "with_spin_orbit": {"sizes_of_spin_moments_μB": {"Np": 0.94}}, "without_it_on_the_same_k_points": {"sizes_of_spin_moments_μB": {"Np": 1.01}}, "list_of_orders": [{"order": "spins opposed in none of the Np1–Np2 pairs at 5.27 Å, 2/3 at 5.40 Å and 2/3 of the Np2–Np2 pairs at 6.20 Å", "energy_meV_per_magnetic_atom": -0.2}, {"order": "the ground state's order (spins opposed in all of the Np1–Np2 pairs at 5.27 Å, all at 5.40 Å and none of the Np2–Np2 pairs at 6.20 Å)", "energy_meV_per_magnetic_atom": -0.2}, {"order": "spins opposed in half of the Np1–Np2 pairs at 5.27 Å, half at 5.40 Å and none of the Np2–Np2 pairs at 6.20 Å", "energy_meV_per_magnetic_atom": -0.2}, {"order": "parallel spins", "energy_meV_per_magnetic_atom": 0}]}, "ground_state": {"method": "r²SCAN", "program": "dft", "energy_above_hull_meV_per_atom": 43}, "notes_on_the_results": {"notes": ["By their coarse meshes of k-points, the list's energies can be several meV off.", "The lowest orders that were compared lie within 1 meV per magnetic atom of each other, so in this method the crystal would order only below about 10 K, if at all, unless other pairs of spins couple more strongly.", "The magnetic order is undecided, since the lowest states are too close to rank with confidence. One of them has a net moment of 0.5 μB per formula unit, and the values are for another. Its opposed Np moments are equal, as in an antiferromagnet, and it counts as ferrimagnetic only because no symmetry relates their sites. Spins are opposed in all of the Np1–Np2 pairs at 5.27 Å and in all at 5.40 Å.", "This is the lowest state found from eight collinear starts. The list's distances and energies, per Np, are from rougher runs with fewer k-points, on the structure relaxed from parallel spins. With the full k-points, and relaxed only where that promised a gain, this state lies 0.2 meV per Np below parallel spins. Relaxing this order promised next to no gain, so its structure is the one to which the parallel start relaxed. The list leaves out further states, from −0.1 up."]}}